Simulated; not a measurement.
{"formula": "La8In2Bi", "space_group": "C2/m", "property": "orbital make-up of the electronic states", "method": {"name": "r²SCAN, with Löwdin's projections of the states", "program": "our DFT code", "known_error": "In our tests on 61 crystals, our DFT code and VASP agreed within 0.05 eV on a centre and 1 point on a share nine times in ten, but another choice of orbitals often changes a share by 10 to 60% of itself, and typically moves a centre by 0.1 eV, or by 0.3 for an early metal's d and 0.7 for a metal's p."}, "notes": ["Our DFT code projects the states on free atoms' orbitals, made orthogonal by Löwdin's method, and our own script averages over energy, so counts and shares are approximate.", "A shell's centre is the mean energy of the middle 80% of its filled states, over all its element's atoms, and its marks are the means around their 10% and 90% points. Its count includes its share of the bonds, so a formally empty shell has one too.", "Energies are from the Fermi level, and states are counted down to −12 eV, or −17 for La 5d, In 5s, In 5p, Bi 6s and Bi 6p. A shell may have gaps between its marks, so its centre is a mean and needn't be a level. Weight in a distant band can pull a mark far out, and the centre too.", "Densities of states are of both spins, and are converged to about 5%, except beside narrow peaks and in dips. Those at the Fermi level are averaged over about 0.1 eV, so beside a steep edge they take in its tail.", "The rest of the states lies in shells that aren't named, such as most elements' outer s, or in no orbital, as between the atoms. Most metals' empty p shells aren't projected on, so their neighbours' counts and shares take in part of that weight.", "The d shell of La is wide enough to take in part of the neighbours' states, so its weight in the filled states and at the Fermi level can be too high.", "The f shell of La is empty in the free atom, so its count is mixed in from other states, and its weight in the filled states and at the Fermi level depends much on the projection.", "These states are calculated without spin–orbit coupling, which would split Bi 6p and In 5p."], "values": {"filled_shells": {"La 5d": {"electrons_per_atom": 2.3, "centre_eV": -1.18, "lower_mark_eV": -3.6, "upper_mark_eV": -0.2}, "La 4f": {"electrons_per_atom": 0.1, "centre_eV": -0.79, "lower_mark_eV": -2.5, "upper_mark_eV": -0.1}, "In 5s": {"electrons_per_atom": 1.2, "centre_eV": -5.35, "lower_mark_eV": -5.7, "upper_mark_eV": -4.5}, "In 5p": {"electrons_per_atom": 2.0, "centre_eV": -1.34, "lower_mark_eV": -2.2, "upper_mark_eV": -0.5}, "Bi 6s": {"electrons_per_atom": 1.6, "centre_eV": -10.99, "lower_mark_eV": -11.0, "upper_mark_eV": -10.9}, "Bi 6p": {"electrons_per_atom": 3.5, "centre_eV": -2.73, "lower_mark_eV": -3.1, "upper_mark_eV": -1.5}}, "states_at_the_fermi_level_per_eV_per_atom": 1.09, "mean_states_per_eV_per_atom_in_ranges_from_the_fermi_level": {"−1.5 to 0 eV": 1.05, "−0.3 to 0 eV": 1.03, "0 to 0.3 eV": 1.1, "0 to 1.5 eV": 1.45}, "shares_at_the_fermi_level_percent": {"La 5d": 74, "La 4f": 9, "In 5p": 7, "Bi 6p": 2, "In 5s": 1, "the rest": 8}, "states_at_the_fermi_level_per_eV_per_atom_of_its_element": {"La 5d": 1.11, "La 4f": 0.13, "In 5s": 0.042, "In 5p": 0.39, "Bi 6s": 0.04, "Bi 6p": 0.2}}, "structure": {"cell": {"a": 18.308, "b": 5.055, "c": 8.492, "beta": 110.62}, "sites": [["La", "4i", 0.1003, 0, 0.4386], ["La", "4i", 0.1723, 0, 0.9233], ["La", "4i", 0.3446, 0, 0.761], ["La", "4i", 0.4456, 0, 0.2626], ["In", "4i", 0.2803, 0, 0.3304], ["Bi", "2a", 0, 0, 0]], "relaxed_in": "r²SCAN", "starting_structure": "a calculated one from the Alexandria database"}, "ground_state": {"method": "r²SCAN", "program": "our DFT code", "energy_above_hull_meV_per_atom": 84, "magnetic_order": "none"}, "notes_on_the_results": {"notes": ["Within 1.5 eV of the Fermi level the density of states, per eV and atom and averaged over about 0.1 eV, is highest (2.42) at the upper end of that range. Within 1.5 eV of the Fermi level it is lowest (0.76) at the lower end of that range."]}, "run_times": {"this_property": ["Our DFT code, r²SCAN single point with density of states (11 atoms, 320 k-points, 1,764-point k-mesh for the density of states): 2.3 min on 16 vCPUs (AMD EPYC)."]}}